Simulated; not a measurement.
{"fragment": "MoOCl4", "formula": "MoOCl4", "covered_by": "CO*, 8 in the cell, or 7.2 a nm²", "face": "Mo(321)", "about": "Part of a network of reactions for the thermal atomic layer deposition of Mo on itself. The slab was cut from the crystal at rev-vdW-DF2's lattice (a = 3.149 Å), and is 8.2 Å thick, with its lowest 45% of atoms held. It has narrow (110) terraces, between close-packed steps. In rev-vdW-DF2's tests of this slab with Cl, CO and an adatom, a finer k-mesh than the energies' moved an energy of adsorption by up to 0.02 eV (0.9%), a wider cell (where the site was the same) by 0.010 eV (0.5%), and more held layers by 0.007 eV (0.4%), where the percentages are of those energies' mean size.", "method": "Plane-wave PAW DFT in our DFT code. rev-vdW-DF2 made the structures and vibrations, from starts that learned potentials proposed, and r²SCAN+rVV10, optB88-vdW and RPBE are single points on those structures. optB88-vdW is close kin to rev-vdW-DF2, so their agreement shows little. RPBE has no dispersion, so it binds large fragments too weakly, to the slab and to each other. A star marks what is adsorbed. Energies are electronic, with no zero-point energy unless they say so. PET-MAD ran with D3 dispersion. The slab is Mo66, with its lowest 30 atoms held, in a cell of 1.11 nm² by 25 Å, with a dipole correction. Its k-mesh is 2×2 shifted for structures and 3×3 for energies, which are extrapolated from a Gaussian smearing of 0.2 eV. Each energy had a search for lower electronic states. rev-vdW-DF2's also tested for a magnet, and the other methods have spin only where it found one. In a bond or a structure the slab's atoms are marked (s) and the layer's (l), and z is from the slab's highest atom under the layer alone. Atoms count as bonded within 1.22 times the sum of their covalent radii plus 0.1 Å, and hollows of different stacking aren't told apart. Wavenumbers are with the slab held still, so by the reduced mass the stretch of a bond to one of its atoms is too low, by up to about half where that atom is much the lighter. The layer is held still too, so the stretch of a heavy atom's bond to one of its light atoms can be several times too low. The layer's copies are spectators, and whatever the equation names is added to them. Every structure has that same count, which stay whole on the slab but are arranged anew, and its energy is taken against the layer alone, as its own search arranged it, which needn't be the lowest way. What is added can squeeze the spectators into the rest of a small cell, which can cost more than on a wide face at this coverage. Only a metal atom that is added, bare or in a complex, may bond to spectators, and not if one of its ligands is their like. Any other bond to one counts as another species, and so as another step. Whether such a layer would form, or last at a process's temperature, isn't tested here.", "the_layer_alone_in_rev-vdW-DF2": {"copies_by_their_bonds": {"C to 4 Mo; O to 1 Mo": 4, "C to 3 Mo; O to 2 Mo": 2, "C to 2 Mo; O to 1 Mo": 1, "C to 2 Mo": 1}}, "known_errors": ["Against 9 binding energies of H, O and small molecules on Ru, Rh and Ir, derived from measurements, the mean absolute error was 0.33 eV (29% of the mean size) in rev-vdW-DF2, 0.49 (43%) in r²SCAN+rVV10, 0.33 (29%) in optB88-vdW and 0.29 (25%) in RPBE. In rev-vdW-DF2, all of them were too strong. RPBE's error is mostly that of NH₃ and two alkanes, which it binds too weakly or not at all. In rev-vdW-DF2, 7 differences between them of over 0.2 eV (0.61 on average) were 25% off, and 100% had the right sign. So rev-vdW-DF2 missed our pass mark (0.2 eV and 25%, with differences under 50% off and 85% right in sign). Trends between faces are barely tested. No measured case had a halogen, a precursor or a large ligand, or was on Mo or a compound.", "In all 26 whole reactions that were checked against tabulated enthalpies (of metal halides, carbonyls and RuO₄), all four methods put the way from the gaseous precursor to the film too far uphill, by a mean 1.6 to 1.9 eV a molecule (47% to 57% of the mean size). Their spread doesn't show this error, and how it's shared among the steps is unknown.", "That check is of clean faces. Among spectators only two values were checked, water's binding among O on Ru and CO's barrier to burning among O on Rh (with 0.44 of a layer, against the measured 0.5), and the mean absolute error was 0.18 eV (20% of the mean size) in rev-vdW-DF2, 0.33 (37%) in r²SCAN+rVV10, 0.18 (21%) in optB88-vdW and 0.27 (30%) in RPBE. These are too few for a pass.", "A lower arrangement may exist. A fragment that is no step's reactant has seldom had such a start.", "Of 161 random states and tops on covered faces, a search twice as long from another seed found one lower by over 0.1 eV for 29 (18%), by 1.12 eV at most, and only a higher one for 25. It found one for 1 of the 2 that had none.", "In 14 random cases with no spin in the narrower cells, VASP's r²SCAN+rVV10 gave the saddles' heights over their two ends within 0.008 eV of this program's on average (1.0% of their mean size), and 0.04 eV at worst."], "search": "The learned potential PET-MAD relaxed 56 starts, and then 48 changes to the lowest. The starts brought the free molecule down onto the layer or into a hole in it, or took its poses from the clean face, so a lower form may lie behind a barrier. Some were set aside, as it broke up (11 starts). Another learned potential relaxed the lowest again. DFT relaxed 5 of the proposed structures.", "reaction": "MoOCl4(g) → MoOCl4*", "its_energy_eV": {"covered": {"rev-vdW-DF2": -4.49, "r²SCAN+rVV10": -4.86, "optB88-vdW": -4.64, "RPBE": -2.26, "range": "2.60 eV, 64% of their mean size (0.37 eV without RPBE)", "signs": "agree"}, "clean": {"rev-vdW-DF2": -6.87, "r²SCAN+rVV10": -7.59, "optB88-vdW": -6.79, "RPBE": -4.65}}, "rise_from_the_clean_face_eV": {"rev-vdW-DF2": 2.38, "r²SCAN+rVV10": 2.73, "optB88-vdW": 2.15, "RPBE": 2.39, "range": "0.58 eV, 24% of their mean size (0.58 eV without RPBE)", "signs": "agree"}, "in_rev-vdW-DF2": {"bonded": "Mo to 4 Mo; Cl to 2 Mo (×2); Cl to 1 Mo; O to 3 Mo", "bonded_on_the_clean_face": "Mo to 4 Mo; Cl to 2 Mo (×3); O to 3 Mo", "bonds_to_the_slab_Å": {"Mo1–Mo(s)": [2.64, 2.72, 2.95, 3.25], "Cl2–Mo(s)": [2.45, 2.59], "Cl3–Mo(s)": [2.43], "Cl5–Mo(s)": [2.44, 2.58], "O6–Mo(s)": [2.04, 2.13, 2.21]}, "own_bonds_Å": {"Mo1–Cl2": 2.66, "Mo1–Cl3": 2.44, "Mo1–Cl4": 2.35, "Mo1–Cl5": 2.43, "Mo1–O6": 2.0}, "bader_charge_e": -1.8, "bader_charges_e": {"Mo1": 1.25, "Cl2": -0.51, "Cl3": -0.51, "Cl4": -0.46, "Cl5": -0.47, "O6": -1.11}, "work_function_eV": {"the_layer_alone": 5.71, "with_it": 6.16}, "wavenumbers_cm-1": "66 97 105 121 142 146 156 164 201 250 261 270 286 289 324 343 417 570", "to_the_nearest_spectators_Å": ["Cl5–C(l) 2.68", "Cl3–C(l) 3.12", "Cl4–O(l) 3.13"], "structure_Å": "Mo1 0.00 0.00 0.97; Cl2 -0.40 -2.43 1.99; Cl3 2.33 -0.62 1.35; Cl4 0.27 0.79 3.17; Cl5 -2.31 0.06 1.72; O6 -0.57 1.70 0.07; Mo(s) 0.26 -1.01 -1.79; Mo(s) -1.68 0.90 -1.66; Mo(s) 1.26 1.43 -0.98; Mo(s) -1.73 -1.68 -0.11; Mo(s) 0.35 -3.46 -0.10; Mo(s) 3.16 -0.38 -0.92; Mo(s) -3.97 0.11 -0.06; Mo(s) -0.69 3.43 -1.00; C(l) -4.95 0.51 1.67; C(l) 3.29 -3.19 -0.14; O(l) 2.85 2.47 2.65"}, "doubts": ["Some of these results are doubtful; see the notes after them."], "notes_on_the_results": {"doubts": ["On PET-MAD 11 of 56 starts of MoOCl4* broke up, so it may split where it reaches the slab, as most of those starts put it in a ready hole in the layer. Its state is only the lowest that stayed whole.", "On PET-MAD 50 of 64 starts of MoOCl4* on the clean face broke up, so it may split as it lands. Its state is only the lowest that stayed whole."]}, "run_times": ["a search for a fragment's layers with the learned potential PET-MAD (110 atoms): 4,876 s on 16 vCPUs (AMD EPYC).", "anneals by molecular dynamics, and relaxations with a learned potential, and not DFT (82 atoms): 76 s on one shared H100.", "relaxations with a learned potential, and not DFT, 2 runs (82 to 88 atoms): 1 to 2 s each on one shared H100.", "rev-vdW-DF2 relaxation of a slab in our DFT code, 10 runs (82 to 88 atoms): 132 to 580 s each on 16 vCPUs (AMD EPYC, Intel Xeon).", "rev-vdW-DF2 single point on a slab in our DFT code, with a search for lower electronic states, 7 runs (82 to 88 atoms): 33 to 807 s each on 16 vCPUs (AMD EPYC, Intel Xeon).", "a search for a fragment's poses with the learned potential PET-MAD (72 atoms): 441 s on 16 vCPUs (AMD EPYC).", "a search for a fragment's poses among spectators with the learned potential PET-MAD (88 atoms): 1,255 s on 16 vCPUs (AMD EPYC).", "r²SCAN+rVV10 single point on a slab in our DFT code, with a search for lower electronic states, 4 runs (82 to 88 atoms): 165 to 3,761 s each on 16 vCPUs (AMD EPYC).", "optB88-vdW single point on a slab in our DFT code, with a search for lower electronic states, 4 runs (82 to 88 atoms): 65 to 641 s each on 16 vCPUs (AMD EPYC).", "RPBE single point on a slab in our DFT code, with a search for lower electronic states, 4 runs (82 to 88 atoms): 55 to 619 s each on 16 vCPUs (AMD EPYC).", "rev-vdW-DF2 force constants of an adsorbate by finite differences in our DFT code (88 atoms): 452 s on 16 vCPUs (AMD EPYC).", "rev-vdW-DF2 relaxation with a molecule's height held in our DFT code, with the learned potential PET-MAD choosing the steps (88 atoms): 491 s on 16 vCPUs (AMD EPYC)."]}